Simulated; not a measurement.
{"formula": "Dy2O3", "space_group": "Ia-3", "property": "a calculation that gave no result", "of": {"calculation": "a search for hops in a learned potential", "settings": {"ion": "Dy", "by": "interstitial"}}, "method": {"name": "a search for hops in a learned potential, for the crystal as relaxed in r²SCAN", "program": "UPET 0.3.1, and our DFT code"}, "notes": ["The remaining notes are on the crystal's structure and ground state.", "Dy is calculated as trivalent, with its 4f electrons held in the core, so their moment and levels are left out. Its PAW file is pslibrary's, regenerated with an added f projector that was set by agreement with VASP.", "The gap in r²SCAN is usually too narrow, but the 4f levels that are left out, above all Pr's and Tb's, can really lie inside a wide gap, and make the real one narrower still."], "caution": "Some of these results are doubtful; see the notes after them.", "structure": {"cell": {"a": 10.598}, "sites": [["Dy", "8a", 0, 0, 0], ["Dy", "24d", 0.2825, 0, 0.25], ["O", "48e", 0.0986, 0.141, 0.6295]], "relaxed_in": "r²SCAN", "starting_structure": "a calculated one from the Materials Project"}, "ground_state": {"method": "r²SCAN", "program": "our DFT code", "energy_above_hull_meV_per_atom": 0, "magnetic_order_without_4f_moments": "none"}, "notes_on_the_results": {"notes": ["No barrier is given for interstitial Dy, since the search in the learned potential failed to reach the saddle of a hop that may decide the barrier. So DFT had no sound path to calculate. The search ran in the learned potential PET-OMat, in a supercell of 80 atoms that repeats every 10.6 Å, with the crystal's lattice held. The interstitial and its saddles were then relaxed again in a cell of 320 atoms (18.4 Å), whose energies are given. The potential has no notion of charge. The interstitial can rest in several forms. Form A is at (0.11, 0.11, 0.11), with 6 O at 2.23 to 2.40 Å and 4 Dy at 2.79 to 2.89 Å. Form B, which is 0.72 eV higher, is at (0.25, 0.25, 0.25), with 6 O at 2.29 Å and 6 Dy at 2.92 Å. Energies are counted from the interstitial's lowest form. The interstitial's lowest hops are one from form A to form A, in which 2 atoms move together, by 2.08 and 2.08 Å, with its saddle at 0.17 eV (0.45 in the smaller cell); one from form A to form A, of 3.76 Å, at 1.58 eV (1.98 in the smaller cell); one from form A to form A, in which 2 atoms move together, by 3.98 and 2.60 Å, at 1.59 eV (1.98 in the smaller cell); one from form A to form B, of 2.50 Å along ⟨111⟩, at 1.61 eV (2.00 in the smaller cell); another from form A to form A, in which 2 atoms move together, by 3.98 and 2.60 Å, at 1.62 eV. Of 19 candidate hops, 14 were followed to a saddle, and 8 of those proved to be several hops in a row. As the potential relaxes them, without DFT, the hops that it followed to a saddle cross the crystal in all three directions at 1.58 eV, which is at best an upper limit. That figure doesn't count as a value. Halfway along, and roughly relaxed by the potential in the smaller cell, one hop whose saddle wasn't reached lies at 0.98 eV. The search broke down there, so that is no result. Its band had its highest image at 4.65 eV when given up, which is no result either. Every barrier, place, length and energy here, but the perfect crystal's, comes from structures that the learned potential relaxed and DFT didn't. Fixed settings of the search for hops, unless a run says otherwise: BFGS relaxes the defect's forms to 0.015 eV/Å or for 150 steps, whichever comes first. A band starts with 5 to 9 images between its ends, and has springs of 1 eV/Å² and the improved tangent. FIRE moves it to 0.3 eV/Å or for 25 steps, and then, with its top image climbing and looser limits for the others, to 0.04 eV/Å or for 80 steps. A band that passes a resting place is split there. A top image that hasn't settled is then moved on its own, by BFGS. A hop is given up if its ends relax to other places, if over 0.12 eV/Å is left on its top image, or if an atom jumps over 2.2 Å between images. In a larger cell BFGS relaxes each form and saddle to 0.01 eV/Å or for 110 steps, with a saddle kept from moving along its band. Any band still running 120 minutes into the search is stopped, and so is any relaxation at 180 minutes. Within one search, any second potential only recalculates the energies, with no atom moved, and its figures aren't given here.", "In hindsight, the atoms don't move in step in the hop whose moves are 3.98 and 2.60 Å, though they're said to move together. At the top of its path, at least one of them has under a third of the fastest one's pace, for the length of its move.", "The remaining notes are on the crystal's structure and ground state.", "Only estimates put some other structures of this formula higher, so one may still be lower. They rest partly on a stored DFT result in VASP's r²SCAN+rVV10, shifted by a fit to the scale of our DFT code's r²SCAN, and partly on a structure that a learned potential relaxed, and DFT didn't."]}, "run_times": {"this_calculation": ["The learned potential PET-OMat, relaxations and nudged elastic bands for an interstitial's hops (81 atoms, at least 14 paths, minima and saddles relaxed again with 321 atoms): 59 min on 16 vCPUs (Intel Xeon)."]}}